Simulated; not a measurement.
{"formula": "Na2RuO3", "space_group": "C2/c", "property": "effective masses", "method": {"name": "r²SCAN without spin–orbit coupling or phonons, as the bare bands' conductivity masses, averaged over each edge's carriers at 300 K", "program": "The DFT code and BoltzTraP2 26.3.1", "known_error": "We have no test on magnets or on bands as narrow as its electrons' and holes', whose masses depend strongly on the functional, and whose real carriers often hop as small polarons."}, "notes": ["A carrier's mass is the harmonic mean over directions.", "The distance to the next band is the least at one k-point, among the states within 0.1 eV of the edge.", "The masses are averaged over magnetic domains.", "The moments are held in their order, which a real crystal may have lost at 300 K. Another order, even of nearly the same energy, can halve or double a heavy mass.", "Values are capped at 50 mₑ. A heavier mass is only rough, and the interpolation's noise can make it far too light.", "The remaining notes are on the crystal's structure and ground state.", "r²SCAN can choose the wrong magnetic order, or give one to a crystal that really has none."], "caution": "Some of these results are doubtful; see the notes after them.", "values": {"electron_mass_mₑ": 21, "electron_masses_by_direction_mₑ": {"along b": 15, "at 5° from [10−1]": 18, "at 30° from the normal to the bc plane": "over 50"}, "electron_density_of_states_mass_mₑ": 21, "effective_density_of_conduction_states_at_300_K_per_cm3": 2.5e+21, "distance_to_the_next_conduction_band_of_its_spin_eV": 0.0, "hole_mass_mₑ": 9.4, "hole_masses_by_direction_mₑ": {"along b": 4.7, "along a": 10, "normal to the ab plane": "over 50"}, "hole_density_of_states_mass_mₑ": 9.0, "effective_density_of_valence_states_at_300_K_per_cm3": 6.8e+20, "distance_to_the_next_valence_band_of_its_spin_eV": 0.01}, "structure": {"cell": {"a": 5.424, "b": 9.311, "c": 10.711, "beta": 99.79}, "sites": [["Na", "4c", 0.25, 0.25, 0], ["Na", "4e", 0, 0.5854, 0.25], ["Na", "8f", 0.2386, 0.4201, 0.5012], ["Ru", "4e", 0, 0.2525, 0.25], ["Ru", "4e", 0, 0.9173, 0.25], ["O", "8f", 0.0979, 0.0852, 0.1473], ["O", "8f", 0.1438, 0.4004, 0.146], ["O", "8f", 0.1446, 0.2295, 0.6466]], "relaxed_in": "r²SCAN", "starting_structure": "a measured one from the Crystallography Open Database"}, "ground_state": {"method": "r²SCAN", "program": "dft", "energy_above_hull_meV_per_atom": 0, "magnetic_order": "antiferromagnetic"}, "notes_on_the_results": {"notes": ["Electrons: 14.7 mₑ along b, 18.1 at 5° from [10−1] and 59 at 30° from the normal to the bc plane, with a harmonic mean of 21.3. Their density-of-states mass, with all bands and valleys, is 21.3 mₑ. At the edge's own wavevector, the next band of its spin lies 0.04 eV higher. Among the states within 0.1 eV of the edge, that vertical distance falls to zero.", "Holes: 4.66 mₑ along b, 10.5 along a and 120 normal to the ab plane, with a harmonic mean of 9.44. Their density-of-states mass, with all bands and valleys, is 8.99 mₑ. At the edge's own wavevector, the next band of its spin lies 0.04 eV lower. Among the states within 0.1 eV of the edge, that vertical distance falls to about 0.01 eV.", "The gap of these bands, 0.69 eV, is well under HSE06's, 2.14, so their edges may be other states than the real ones, or have other shapes.", "The magnetic cell is twice as large as the crystal's primitive cell. That folds the bands, so the next band can be the same one, brought from another wavevector.", "The remaining notes are on the crystal's structure and ground state.", "In its magnetic order, a distortion strains the crystal by up to 0.8% and shifts atoms by up to 0.05 Å, which is averaged out in the structure that is given.", "Without a U, the gap in r²SCAN of a compound with moments on an open d shell can be several times too narrow.", "The ground state leaves out spin–orbit coupling, which is strong on Ru, and can change or remove the moments, and with them the order and any gap."]}, "run_times": {"this_property": ["r²SCAN single point with band energies, 6 runs (48 atoms, 72 k-points, spin-polarised): from 67 s (bands at 1 k-point) to 4.5 min (bands at 320 k-points) on 16 vCPUs (AMD EPYC), summing to 19 min.", "BoltzTraP2, band interpolation and Boltzmann transport (48 atoms, 24 bands, 476 irreducible k-points): 11 s on 4 vCPUs (AMD EPYC).", "Together these used 5.1 vCPU-hours."]}}